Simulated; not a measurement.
{"film": "fluorosilicate glass (SiOF) with 7% F", "guest": "Be", "method": "Plane-wave PAW DFT in our DFT code, at Γ, in fixed periodic cells with one added atom of the guest. Many starts were proposed by a learned potential, and r²SCAN found every structure here, with a cutoff of 330 eV, coarse grids and a held total spin. Energies are single points at those structures, with a free spin and the program's search for lower electronic states, in r²SCAN, r²SCAN+rVV10 and PBEsol at 570 eV, and in HSE06 and DD-PBE0 at 510 eV. (The cutoffs are smooth, and the program's warnings quote their upper ends, 10% higher.) Another method may prefer another site, spin or path than r²SCAN's. DD-PBE0 is PBE0 with 1/ε∞ of exact exchange, here 0.48. A full shell with a wide gap was tested for a magnetic state only in r²SCAN. There is no spin–orbit coupling, and no thermal or zero-point term. A cell's highest filled and lowest empty Kohn–Sham levels are given where they lie at the guest, shifted for its images, which can put them outside the gap.", "cells": "The film is modelled by 5 periodic cells, with no surface, which were chosen from 12 for a low energy and a wide gap. Each was built from chosen groups, with no dangling bond, by Wooten, Winer and Weaire's bond switching on our own rough springs, at a chosen 2.1 g/cm³, so its chemistry is assumed, and a deposited film has more defects. The learned potential PET-MAD-S 1.6 then relaxed each, with or without a brief anneal, and kept whichever of 50 or more local disturbances lowered it, and r²SCAN+rVV10 relaxed it to zero stress. This record uses 3 of them.", "check_against_measurements": "We found no measured energy of solution or charge level to check these against. Ten ions' bonds in silica, two silicate glasses and As₂Se₃ were a mean of 3.7% from those in X-ray absorption, and mostly too long, which missed our mark of 3%. The measured ions have compensating charges nearby, which these lack, and six are in a glass of another composition.", "known_errors": "Cells scatter by a median 0.14 eV, and in 10 trials another seed's first search moved the stablest energy by a mean of 0.15 eV (each about 6% of a typical one), and at worst by 0.65 eV. In cells four times as large, 9 energies at charge +1 moved by a mean of 0.02 eV (about 1%), 16 at +2 by 0.10 eV (2%), and 10 at higher charges by 0.25 eV (5%), and at worst by 0.53 eV. About a tenth of charged sites have a potential that is centred away from the guest, and can be further off. VASP's r²SCAN, at the same structures, differed from 21 energies of solution by a mean of 0.04 eV (1.5%). A search twice as hard found a site over 0.1 eV lower for 16 of 81 charges, and ended that much higher for 3. Real films have rarer and deeper sites, and other defects, than a few small cells do, and their density may differ.", "film_alone": {"atoms_in_a_cell": {"Si": 36, "F": 8, "O": 68}, "density_g_per_cm3": 2.2, "r²SCAN_permittivity_at_Γ_as_a_median_of_three_cells": {"static": 3.58, "optical": 2.07}, "gap_at_Γ_eV": {"r²SCAN": 6.57, "r²SCAN+rVV10": 6.45, "PBEsol": 5.86, "HSE06": 7.68, "DD-PBE0": 10.86}}, "definitions": "An energy of solution is that of moving one atom from its own crystal (hcp Be, relaxed in each semilocal method on a dense mesh), or from the vacuum, to the lowest site found in a cell. Any electrons go to or from the middle of that method's gap. A real contact sets another Fermi level, and each eV higher adds the charge × 1 eV, so a negative energy needn't mean that the metal dissolves. A charge is the whole cell's, and needn't be the guest's oxidation state. Its images are corrected by Kumagai and Oba's scheme. Charges from 0 to +2 were tried. A learned potential relaxed over 100 starts in a cell, in its voids and its bonds, and at each charge r²SCAN relaxed the lowest few and some others. The guest replaces no atom, so a slow reaction with the film could end lower. A charge has values only if r²SCAN leaves no loose electron, hole or spin in the film in at least half of the cells, though the film's own bonds may take up or give a pair of electrons. A level under 0 or over the gap lies in a band. Two of the film's atoms count as bonded up to 0.33 Å over their covalent radii's sum, unless both are Si, Ge, B or P and they share two or more N, O or C neighbours. A bond is listed as broken or made only if their distance also changes by over 0.5 Å, and a metal's contacts with metals, Si or Ge aren't listed.", "stablest_charge_at_mid-gap": {"r²SCAN": "0", "r²SCAN+rVV10": "0", "PBEsol": "0", "HSE06": "0", "DD-PBE0": "+2"}, "its_mean_energy_of_solution_eV": {"from_its_crystal": {"r²SCAN": 0.63, "r²SCAN+rVV10": 0.59, "PBEsol": 0.68}, "from_the_free_atom": {"r²SCAN": -3.17, "r²SCAN+rVV10": -3.29, "PBEsol": -3.3, "HSE06": -2.98, "DD-PBE0": -3.55}}, "mean_charge_levels_over_the_valence_edge_eV": {"r²SCAN": {"+2/0": 2.87}, "r²SCAN+rVV10": {"+2/0": 2.88}, "PBEsol": {"+2/0": 2.59}, "HSE06": {"+2/0": 3.74}, "DD-PBE0": {"+2/0": 5.81}}, "methods_agree_on": {"the_stablest_charge": false, "the_sign_from_its_crystal": true, "the_sign_from_the_free_atom": true}, "by_charge": {"0": {"mean_from_its_crystal_eV": {"r²SCAN": 0.63, "r²SCAN+rVV10": 0.59, "PBEsol": 0.68}, "mean_from_the_free_atom_eV": {"r²SCAN": -3.17, "r²SCAN+rVV10": -3.29, "PBEsol": -3.3, "HSE06": -2.98, "DD-PBE0": -2.79}, "r²SCAN_lowest_sites": {"cell 1": {"from_its_crystal_eV": 0.67, "film's_bonds_changed": {"broken": {"Si–O": 1, "Si–F": 1}, "made": {"Si–Si": 1}}, "neighbours_Å": "F 1.42, O 1.46, O 1.72", "guest's_Bader_charge_e": 1.77, "cell's_moment_μB": 0, "atoms_within_3.6_Å_of_the_guest_xyz": "F 0.57 1.28 0.25; O -1.12 -0.76 0.55; O 0.85 -0.82 -1.24; Si 2.37 -0.11 -1.52; Si -0.09 -1.93 -2.12; Si -2.34 -0.97 1.55; O 3.07 0.42 -0.19; F -0.12 2.28 -2.12; O -0.66 -3.00 -1.08; O -1.26 -1.10 -2.83; O 2.11 1.05 -2.60; O -2.55 0.40 2.42"}, "cell 2": {"from_its_crystal_eV": 0.43, "film's_bonds_changed": {"broken": {"Si–O": 2, "Si–F": 1}, "made": {"Si–Si": 1, "Si–O": 1}}, "neighbours_Å": "F 1.41, O 1.46, F 1.73", "guest's_Bader_charge_e": 1.78, "cell's_moment_μB": 0, "atoms_within_3.6_Å_of_the_guest_xyz": "F -0.13 0.96 -1.02; O -0.48 -0.34 1.34; F 1.25 -1.09 -0.50; Si -0.59 -0.92 2.80; Si 2.86 -0.89 -0.70; O 3.14 0.53 -0.03; O -2.06 -1.88 -1.82; O 1.89 2.66 0.84"}, "cell 3": {"from_its_crystal_eV": 0.78, "film's_bonds_changed": {"broken": {"Si–O": 2}, "made": {"Si–Si": 1}}, "neighbours_Å": "O 1.45, O 1.46, F 1.69", "cell's_moment_μB": 0, "atoms_within_3.6_Å_of_the_guest_xyz": "O 0.44 -0.73 -1.17; O -0.22 1.40 0.32; F -0.79 -1.04 1.07; Si -0.21 2.69 -0.61; Si -1.89 -2.10 0.48; Si 0.55 -1.35 -2.64; O -2.93 -1.22 -0.36; O -1.12 -3.15 -0.40; O 1.13 2.78 -1.54; O -1.49 2.78 -1.59; O 2.26 1.24 2.42"}}}, "+1": {"mean_from_its_crystal_eV": {"r²SCAN": 1.77, "r²SCAN+rVV10": 1.66, "PBEsol": 1.89}, "mean_from_the_free_atom_eV": {"r²SCAN": -2.02, "r²SCAN+rVV10": -2.22, "PBEsol": -2.1, "HSE06": -2.06, "DD-PBE0": -2.32}, "r²SCAN_lowest_sites": {"cell 1": {"from_its_crystal_eV": 1.63, "charge_correction_in_that_eV": 0.45, "film's_bonds_changed": {"broken": {"Si–O": 1}}, "neighbours_Å": "O 1.45, O 1.63, O 1.64", "guest's_Bader_charge_e": 1.77, "cell's_moment_μB": 1.0, "guest's_Hirshfeld_moment_μB": 0.01, "highest_filled_level": {"over_the_film's_valence_edge_eV": 0.61, "share_on_the_guest": 0.01}, "lowest_empty_level": {"over_the_film's_valence_edge_eV": 3.53, "share_on_the_guest": 0.01}, "atoms_within_3.6_Å_of_the_guest_xyz": "O -1.41 0.33 -0.05; O 0.95 -0.10 1.32; O 0.79 -0.21 -1.42; O -0.52 -2.36 -1.14; Si -0.12 -1.36 -2.35; Si 0.25 0.27 2.86; Si 2.35 0.43 -1.65; Si 2.64 -0.47 1.19; Si -2.60 1.32 -0.39; O -1.30 0.58 2.68; O 3.06 0.11 -0.25; O -1.38 -0.62 -3.02; O 2.23 2.02 -1.76; O -2.16 2.85 -0.14"}, "cell 2": {"from_its_crystal_eV": 1.82, "charge_correction_in_that_eV": 0.46, "film's_bonds_changed": {"broken": {"Si–O": 1}}, "neighbours_Å": "O 1.45, F 1.66, O 1.67, O 1.76", "guest's_Bader_charge_e": 1.77, "cell's_moment_μB": 1.0, "guest's_Hirshfeld_moment_μB": 0.01, "highest_filled_level": {"over_the_film's_valence_edge_eV": 0.01, "share_on_the_guest": 0.01}, "lowest_empty_level": {"over_the_film's_valence_edge_eV": 2.92, "share_on_the_guest": 0.01}, "atoms_within_3.6_Å_of_the_guest_xyz": "O -0.18 -0.64 -1.29; F -1.17 -0.36 1.11; O 0.24 1.64 0.21; O 1.54 -0.23 0.81; Si 1.78 1.44 0.84; Si 1.57 -1.61 1.75; O 0.74 -2.70 0.90; Si -0.31 -0.67 -2.87; Si -0.94 2.83 -0.03; Si -2.21 -1.56 1.67; O -1.62 2.39 -1.40; O 0.78 -1.20 3.09; O 2.80 1.97 -0.26; O -1.86 -2.81 0.74; O -1.86 2.65 1.26"}, "cell 3": {"from_its_crystal_eV": 1.86, "charge_correction_in_that_eV": 0.46, "film's_bonds_changed": {"broken": {"Si–F": 1}}, "neighbours_Å": "F 1.43, O 1.69, O 1.74, O 1.80", "guest's_Bader_charge_e": 1.77, "cell's_moment_μB": 1.0, "guest's_Hirshfeld_moment_μB": 0.01, "highest_filled_level": {"over_the_film's_valence_edge_eV": 0.14, "share_on_the_guest": 0.0}, "lowest_empty_level": {"over_the_film's_valence_edge_eV": 2.99, "share_on_the_guest": 0.01}, "atoms_within_3.6_Å_of_the_guest_xyz": "F 0.30 1.09 0.87; O 0.72 -1.43 0.54; O -1.66 -0.40 -0.33; O 0.02 0.64 -1.69; Si -1.61 0.33 -1.85; Si 2.16 -1.09 1.41; Si -2.50 -1.16 0.90; Si -0.13 -2.90 0.67; O 2.96 -0.01 0.55; Si 0.98 2.00 -2.04; F -2.30 -0.18 2.11; O -1.66 -2.51 1.03; O 2.34 1.79 -1.25; O 1.67 -0.58 2.84; O -2.51 1.65 -1.80; Si 3.23 1.51 0.06; O 0.18 3.26 -1.49"}}}, "+2": {"mean_from_its_crystal_eV": {"r²SCAN": 1.45, "r²SCAN+rVV10": 1.28, "PBEsol": 1.36}, "mean_from_the_free_atom_eV": {"r²SCAN": -2.34, "r²SCAN+rVV10": -2.6, "PBEsol": -2.63, "HSE06": -2.77, "DD-PBE0": -3.55}, "r²SCAN_lowest_sites": {"cell 1": {"from_its_crystal_eV": 1.54, "charge_correction_in_that_eV": 1.76, "film's_bonds_changed": "none", "neighbours_Å": "O 1.64, O 1.65, O 1.68, O 1.90", "guest's_Bader_charge_e": 1.78, "cell's_moment_μB": 0, "atoms_within_3.6_Å_of_the_guest_xyz": "O -0.43 0.67 -1.43; O -0.29 0.88 1.36; O -0.51 -1.60 0.10; O 1.84 0.17 0.44; Si 1.34 0.88 1.87; O 0.82 -1.46 -2.09; Si 0.47 -0.01 -2.75; Si -0.21 -2.46 -1.35; Si -1.31 -2.30 1.44; Si -1.60 1.92 -1.70; Si -1.64 1.41 2.33; O -0.68 -1.59 2.73; O -2.85 1.65 -0.74; O 1.46 -0.11 3.11; Si 3.52 0.02 0.04; O 1.73 0.91 -2.99"}, "cell 2": {"from_its_crystal_eV": 1.33, "charge_correction_in_that_eV": 1.83, "film's_bonds_changed": "none", "neighbours_Å": "O 1.64, O 1.66, O 1.66, F 1.68", "guest's_Bader_charge_e": 1.78, "cell's_moment_μB": 0, "atoms_within_3.6_Å_of_the_guest_xyz": "O 0.54 0.86 -1.29; O 0.86 -1.28 0.60; O -0.78 0.79 1.23; F -1.18 -0.85 -0.83; Si 0.00 -2.13 1.82; Si -2.08 1.77 0.63; O -1.59 2.19 -0.82; Si 1.49 0.01 -2.44; Si -0.37 2.23 -1.85; Si 1.97 -2.14 -0.41; O 2.29 -1.05 -1.53; O -1.45 -2.37 1.16; Si -2.04 -2.22 -0.33; Si -0.86 0.36 2.90; O -0.14 -1.07 3.01; O -3.30 0.76 0.55"}, "cell 3": {"from_its_crystal_eV": 1.49, "charge_correction_in_that_eV": 1.76, "film's_bonds_changed": "none", "neighbours_Å": "O 1.60, O 1.62, O 1.68, O 1.74", "guest's_Bader_charge_e": 1.77, "cell's_moment_μB": 0, "atoms_within_3.6_Å_of_the_guest_xyz": "O -0.72 -1.22 0.75; O -0.42 0.44 -1.50; O 1.58 0.07 0.58; O -0.15 1.65 0.53; Si -0.48 2.08 -1.06; Si 1.23 1.47 1.46; Si 0.37 -2.34 1.45; F -2.79 -0.05 -0.04; Si -2.42 -1.41 0.66; Si 2.65 -1.19 0.21; O 1.60 -2.43 0.42; Si -1.10 -0.41 -2.83; O -1.27 -1.89 -2.23; O 0.88 1.06 2.95; F 0.90 -1.70 2.78; O 0.67 2.84 -1.85; O 3.04 -1.00 -1.33; O -1.90 2.74 -1.15"}}}}, "doubts": ["Some of these results are doubtful; see the notes after them."], "notes_on_the_results": {"doubts": ["No lower charge than the stablest was tried."]}, "run_times": ["the guest's starting places, by geometry alone, 3 runs: 13 to 16 s each on 4 vCPUs (Intel Xeon).", "relaxations with a learned potential, and not DFT, 18 runs (113 atoms): 4 to 24 s each on one shared H100.", "relaxations at each charge, in r²SCAN at the searches' cutoff, in our DFT code, 3 runs (113 atoms): 1,288 to 1,861 s each on 8 vCPUs (AMD EPYC, Intel Xeon).", "single points in r²SCAN, then r²SCAN+rVV10, then PBEsol, with the search for lower states, in our DFT code, 12 runs (112 to 113 atoms): 63 to 257 s each on 8 vCPUs (AMD EPYC, AMD EPYC 9755, Intel Xeon 6975P-C, Intel Xeon Platinum 8259CL).", "single points in HSE06, then DD-PBE0, with the search for lower states, in our DFT code, 3 runs (112 atoms): 13 to 17 s each on one H200.", "relaxations at each charge, in r²SCAN at the searches' cutoff, in our DFT code, 3 runs (113 atoms): 178 to 267 s each on 4 vCPUs (AMD EPYC, AMD EPYC 9755).", "single points in HSE06, then DD-PBE0, with the search for lower states, in our DFT code, 6 runs (113 atoms): 15 to 57 s each on one H100.", "relaxations of the film with the guest taken out, in r²SCAN at the searches' cutoff, in our DFT code, 3 runs (112 atoms): 214 to 428 s each on 4 vCPUs (AMD EPYC, AMD EPYC 9755).", "single points in r²SCAN, with the search for lower states, in our DFT code (112 atoms): 71 s on 8 vCPUs (Intel Xeon 6975P-C).", "single points in HSE06, then DD-PBE0, with the search for lower states, in our DFT code, 3 runs (113 atoms): 210 to 947 s each on 16 vCPUs (AMD EPYC 9755, Intel Xeon Platinum 8259CL).", "the free atom in r²SCAN, in our DFT code (1 atoms): 161 s on 8 vCPUs (AMD EPYC).", "the free atom in r²SCAN+rVV10, in our DFT code (1 atoms): 165 s on 8 vCPUs (AMD EPYC).", "the free atom in PBEsol, in our DFT code (1 atoms): 28 s on 8 vCPUs (AMD EPYC).", "the free atom in HSE06, in our DFT code (1 atoms): 61 s on 8 vCPUs (AMD EPYC).", "the free atom in DD-PBE0, in our DFT code (1 atoms): 77 s on 8 vCPUs (Intel Xeon).", "the guest's own crystal, relaxed in r²SCAN, in our DFT code (2 atoms): 19 s on 8 vCPUs (AMD EPYC).", "the guest's own crystal, relaxed in r²SCAN+rVV10, in our DFT code (2 atoms): 23 s on 8 vCPUs (AMD EPYC).", "the guest's own crystal, relaxed in PBEsol, in our DFT code (2 atoms): 16 s on 8 vCPUs (AMD EPYC)."]}